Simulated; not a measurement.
{"formula": "YPt2ZnGa", "space_group": "I-4m2", "property": "plasma frequency and Fermi velocity", "method": {"name": "r²SCAN", "program": "The DFT code and BoltzTraP2 26.3.1", "known_error": "In our tests on 28 metals, its plasma frequencies missed the measured ones by 13% in the median and were mostly too high, most of all in the magnets Fe and FeSn, at 1.7 and 2.6 times the measured."}, "notes": ["BoltzTraP2 interpolated the bands from 210 irreducible k-points. The sums over the Fermi surface are at 300 K, without spin–orbit coupling. The plasma frequency is Drude's, unscreened. All electrons are taken to have one mean free path λ, which isn't calculated. Correlations that make electrons heavier are left out."], "values": {"plasma_frequency_eV": 5.56, "rms_fermi_velocity_1e5_m_per_s": 6.99, "resistivity_times_mean_free_path_1e-16_ohm_m2": 11.5, "lowest_plasma_frequency_eV": 4.79, "highest_plasma_frequency_eV": 5.9, "resistivity_times_mean_free_path_along_best_axis_1e-16_ohm_m2": 10.1, "resistivity_times_mean_free_path_along_worst_axis_1e-16_ohm_m2": 16.3}, "structure": {"cell": {"a": 3.888, "c": 12.091}, "sites": [["Y", "2a", 0, 0, 0], ["Pt", "4e", 0, 0, 0.3888], ["Zn", "2c", 0, 0.5, 0.25], ["Ga", "2d", 0, 0.5, 0.75]], "relaxed_in": "r²SCAN", "starting_structure": "a calculated one from the Alexandria database"}, "ground_state": {"method": "r²SCAN", "program": "dft", "energy_above_hull_meV_per_atom": 41, "magnetic_order": "none"}, "notes_on_the_results": {"notes": ["The plasma frequency is 5.90 eV in the ab plane and 4.79 along c, with a root mean square of 5.56. On their own k-mesh, these sums have 0.44 states per eV and atom at the Fermi level.", "The resistivity times λ is 10.1 × 10⁻¹⁶ Ω m² in the ab plane and 16.3 along c, with a harmonic mean of 11.5."]}, "run_times": {"this_property": ["r²SCAN single point with band energies, 3 runs (5 atoms, 512 k-points): from 13 s (bands at 87 k-points) to 31 s (bands at 320 k-points) on 4 vCPUs (AMD EPYC), summing to 64 s.", "BoltzTraP2, band interpolation and Boltzmann transport, 2 runs (5 atoms, 5 bands): 8 s (210 irreducible k-points) and 9 s (87 irreducible k-points) on 4 vCPUs (AMD EPYC).", "Together these used 5.4 vCPU-minutes."]}}